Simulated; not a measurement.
{"formula": "Ca2Au3Zn4Ga", "space_group": "P-4m2", "property": "Bader charges", "method": {"name": "r²SCAN, with Bader's analysis of the density", "program": "our DFT code", "known_error": "In our tests on over 100 crystals, our DFT code's and VASP's mean charges of an element differed by 0.01 e in the median, and by about 0.3 e at most, in perchlorates, where our DFT code's match a calculation with all the electrons."}, "notes": ["Sites are numbered by element in the order of the structure's list, and are given only where an element's atoms differ by 0.05 e or more.", "A Bader charge is not an oxidation state: in a salt it's usually smaller, and in an alloy it also counts how the atoms share the space.", "Our own script averages the atoms' charges, and gives any maximum of the density on a bond between two like atoms of a non-metal or metalloid to those atoms.", "Electrons between the atoms, as in an electride, count as an atom's unless the density has a maximum there.", "The values leave out spin–orbit coupling."], "values": {"mean_charges_e": {"Ca": 1.46, "Au": -1.16, "Zn": 0.16, "Ga": -0.07}, "charges_of_unlike_sites_e": {"Au1": -0.99, "Au2": -1.24, "Zn1": 0.31, "Zn2": 0.3, "Zn3": 0.01}, "mean_basin_volumes_Å3": {"Ca": 14.4, "Au": 27.9, "Zn": 16.2, "Ga": 19.3}}, "structure": {"cell": {"a": 4.192, "c": 11.17}, "sites": [["Ca", "2g", 0, 0.5, 0.2465], ["Au", "1a", 0, 0, 0], ["Au", "2g", 0, 0.5, 0.6394], ["Zn", "1c", 0.5, 0.5, 0.5], ["Zn", "1d", 0, 0, 0.5], ["Zn", "2g", 0, 0.5, 0.865], ["Ga", "1b", 0.5, 0.5, 0]], "relaxed_in": "r²SCAN", "starting_structure": "a calculated one from the Alexandria database"}, "ground_state": {"method": "r²SCAN", "program": "our DFT code", "energy_above_hull_meV_per_atom": 41, "magnetic_order": "none"}, "run_times": {"this_property": ["Our DFT code, r²SCAN single point with Bader charges (10 atoms, 432 k-points): 39 s on 4 vCPUs (AMD EPYC)."]}}